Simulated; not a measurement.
{"series": "The ions of RhFₙ, in the gas", "what_changes": "the number of F ligands, n", "about": "These values are gathered from the members' own records, and the series may have further members that aren't given here. A pair of members is compared in the methods that have both. The methods disagree on it if two put it in opposite orders, each by more than any stated margin, and it's otherwise too close to tell if one is within that margin. Signs are counted likewise. A percentage is null where the mean size is within the margin. Agreement between methods doesn't show that they're right.", "quantities": [{"quantity": "the vertical ionisation energy, in eV", "methods_and_checks": ["Single points in PySCF, in a triple-zeta basis with diffuse functions (quadruple zeta for CCSD(T)), on ωB97X-D3(BJ) structures, with a shared spin–orbit shift and, unless the value is vertical, zero-point energy. A member may never have been made. The check that follows covers only the members that are marked as within it. On 24 measured vertical ionisation energies of transition metals' compounds (d⁰ and d¹⁰ halides and oxides, metallocenes and two carbonyls), ωB97M-V is off by a mean of 0.22 eV (2.3%), which passes the limit of 5% that was set beforehand, as do its trends."], "members": [{"member": "RhF", "note": "In r²SCAN-D4, RhF slid away from the electronic state that it started in.", "ωB97M-V": 9.29, "PBE0-D3(BJ)": 9.19, "r²SCAN-D4": 9.09, "B2GP-PLYP-D3(BJ)": 9.28, "CCSD(T)": 9.23}, {"member": "RhF2", "ωB97M-V": 11.05, "PBE0-D3(BJ)": 10.96, "r²SCAN-D4": 10.67, "B2GP-PLYP-D3(BJ)": 10.99, "CCSD(T)": 11.04}, {"member": "RhF3", "ωB97M-V": 11.79, "PBE0-D3(BJ)": 11.54, "r²SCAN-D4": 11.15, "B2GP-PLYP-D3(BJ)": 11.57, "CCSD(T)": 11.64}, {"member": "RhF4", "note": "CCSD(T) is unsure, since its triples move it by 0.63 eV for this value.", "ωB97M-V": 13.14, "PBE0-D3(BJ)": 12.76, "r²SCAN-D4": 12.28, "B2GP-PLYP-D3(BJ)": 12.57, "CCSD(T)": 12.93}, {"member": "RhF5", "note": "ωB97M-V is 0.36 eV from CCSD(T) for this value, so the main value is unsure. CCSD(T) is unsure, since its triples move it by 0.85 eV for this value.", "ωB97M-V": 13.2, "PBE0-D3(BJ)": 12.78, "r²SCAN-D4": 12.06, "B2GP-PLYP-D3(BJ)": 12.89, "CCSD(T)": 12.84}, {"member": "RhF6", "note": "In ωB97M-V, RhF6⁺ at the neutral's structure is a mixture of spins (⟨S²⟩ is 2.56, against 2.00 for a pure triplet), and no energy is corrected for that.", "ωB97M-V": 14.63, "PBE0-D3(BJ)": 14.2, "r²SCAN-D4": 13.48, "B2GP-PLYP-D3(BJ)": 14.73}], "agreement": {"margin": 0.05, "all methods": {"on_each_member's_sign": {"agree": 6, "disagree": 0}, "on_each_pair's_order": {"agree": 14, "disagree": 1}}, "PBE0-D3(BJ) against ωB97M-V": {"on_each_member's_sign": {"agree": 6, "disagree": 0}, "on_each_pair's_order": {"agree": 14, "disagree": 0, "too_close_to_tell": 1}, "mean_difference": -0.278, "mean_absolute_difference_as_percent_of_the_mean_size": 2.3, "mean_absolute_difference_in_changes_between_members_as_percent_of_their_mean_size": 8.1}, "r²SCAN-D4 against ωB97M-V": {"on_each_member's_sign": {"agree": 6, "disagree": 0}, "on_each_pair's_order": {"agree": 14, "disagree": 1}, "mean_difference": -0.728, "mean_absolute_difference_as_percent_of_the_mean_size": 6.0, "mean_absolute_difference_in_changes_between_members_as_percent_of_their_mean_size": 21.0}, "B2GP-PLYP-D3(BJ) against ωB97M-V": {"on_each_member's_sign": {"agree": 6, "disagree": 0}, "on_each_pair's_order": {"agree": 15, "disagree": 0}, "mean_difference": -0.178, "mean_absolute_difference_as_percent_of_the_mean_size": 1.7, "mean_absolute_difference_in_changes_between_members_as_percent_of_their_mean_size": 12.8}, "CCSD(T) against ωB97M-V": {"on_each_member's_sign": {"agree": 5, "disagree": 0}, "on_each_pair's_order": {"agree": 9, "disagree": 1}, "mean_difference": -0.158, "mean_absolute_difference_as_percent_of_the_mean_size": 1.4, "mean_absolute_difference_in_changes_between_members_as_percent_of_their_mean_size": 8.6}}}, {"quantity": "the adiabatic ionisation energy, in eV", "methods_and_checks": ["Single points in PySCF, in a triple-zeta basis with diffuse functions (quadruple zeta for CCSD(T)), on ωB97X-D3(BJ) structures, with a shared spin–orbit shift and, unless the value is vertical, zero-point energy. A member may never have been made. Each ion has the lowest form that any start reached. Other isomers weren't searched for, and may lie lower. The check that follows covers only the members that are marked as within it. On 23 measured adiabatic ionisation energies of transition metals' compounds (small oxides, carbonyls, Cp compounds and three monofluorides), ωB97M-V is off by a mean of 0.22 eV (2.9%), which passes the limit of 5% that was set beforehand, as do its trends."], "members": [{"member": "RhF", "note": "In r²SCAN-D4, RhF slid away from the electronic state that it started in.", "ωB97M-V": 9.17, "PBE0-D3(BJ)": 9.06, "r²SCAN-D4": 9.01, "B2GP-PLYP-D3(BJ)": 9.16, "CCSD(T)": 9.11}, {"member": "RhF2", "ωB97M-V": 10.78, "PBE0-D3(BJ)": 10.69, "r²SCAN-D4": 10.5, "B2GP-PLYP-D3(BJ)": 10.76, "CCSD(T)": 10.82}, {"member": "RhF3", "note": "The methods disagree on the spin of RhF3⁺: the quartet is lower in PBE0-D3(BJ) and r²SCAN-D4, by up to 0.16 eV. The relaxed RhF3⁺ is taken as the doublet in every method. In r²SCAN-D4 the adiabatic ionisation energy is above the vertical one, by up to 0.13 eV in electronic energy, which a method's own lowest structures and states couldn't give. These are single points on ωB97X-D3(BJ)'s, so at least one of the two values is poor there.", "ωB97M-V": 11.64, "PBE0-D3(BJ)": 11.52, "r²SCAN-D4": 11.28, "B2GP-PLYP-D3(BJ)": 11.42, "CCSD(T)": 11.55}, {"member": "RhF4", "note": "The methods disagree on the spin of RhF4⁺: the triplet is lower in r²SCAN-D4, by up to 0.02 eV. The relaxed RhF4⁺ is taken as the singlet in every method.", "ωB97M-V": 12.36, "PBE0-D3(BJ)": 12.42, "r²SCAN-D4": 12.3, "B2GP-PLYP-D3(BJ)": 12.27, "CCSD(T)": 12.35}, {"member": "RhF5", "note": "CCSD(T) is unsure, since its triples move it by 0.66 eV for this value.", "ωB97M-V": 12.98, "PBE0-D3(BJ)": 12.6, "r²SCAN-D4": 12.01, "B2GP-PLYP-D3(BJ)": 12.58, "CCSD(T)": 12.73}, {"member": "RhF6", "note": "RhF6⁺ has 1 stretched or broken Rh–F bond (3.09 Å) and 1 new F–F contact at a bonding distance (1.38 Å). So this value isn't comparable with an intact ion's. ωB97M-V lies 0.60 eV outside the other functionals' range for this value, so the main value is unsure. In smaller compounds of transition metals where it did so, CCSD(T) usually lay towards the others. In r²SCAN-D4 the adiabatic ionisation energy is above the vertical one, by up to 1.25 eV in electronic energy, which a method's own lowest structures and states couldn't give. These are single points on ωB97X-D3(BJ)'s, so at least one of the two values is poor there.", "ωB97M-V": 13.35, "PBE0-D3(BJ)": 13.95, "r²SCAN-D4": 14.72, "B2GP-PLYP-D3(BJ)": 14.12}], "agreement": {"margin": 0.05, "all methods": {"on_each_member's_sign": {"agree": 6, "disagree": 0}, "on_each_pair's_order": {"agree": 14, "disagree": 1}}, "PBE0-D3(BJ) against ωB97M-V": {"on_each_member's_sign": {"agree": 6, "disagree": 0}, "on_each_pair's_order": {"agree": 15, "disagree": 0}, "mean_difference": -0.00667, "mean_absolute_difference_as_percent_of_the_mean_size": 1.9, "mean_absolute_difference_in_changes_between_members_as_percent_of_their_mean_size": 19.3}, "r²SCAN-D4 against ωB97M-V": {"on_each_member's_sign": {"agree": 6, "disagree": 0}, "on_each_pair's_order": {"agree": 14, "disagree": 1}, "mean_difference": -0.0767, "mean_absolute_difference_as_percent_of_the_mean_size": 4.6, "mean_absolute_difference_in_changes_between_members_as_percent_of_their_mean_size": 45.1}, "B2GP-PLYP-D3(BJ) against ωB97M-V": {"on_each_member's_sign": {"agree": 6, "disagree": 0}, "on_each_pair's_order": {"agree": 15, "disagree": 0}, "mean_difference": 0.005, "mean_absolute_difference_as_percent_of_the_mean_size": 2.1, "mean_absolute_difference_in_changes_between_members_as_percent_of_their_mean_size": 23.2}, "CCSD(T) against ωB97M-V": {"on_each_member's_sign": {"agree": 5, "disagree": 0}, "on_each_pair's_order": {"agree": 10, "disagree": 0}, "mean_difference": -0.074, "mean_absolute_difference_as_percent_of_the_mean_size": 0.8, "mean_absolute_difference_in_changes_between_members_as_percent_of_their_mean_size": 7.2}}}, {"quantity": "the adiabatic electron affinity, in eV", "methods_and_checks": ["Single points in PySCF, in a triple-zeta basis with diffuse functions (quadruple zeta for CCSD(T)), on ωB97X-D3(BJ) structures, with a shared spin–orbit shift and, unless the value is vertical, zero-point energy. A member may never have been made. Each ion has the lowest form that any start reached. Other isomers weren't searched for, and may lie lower. The check that follows covers only the members that are marked as within it. On 36 measured adiabatic electron affinities of transition metals' compounds (mostly oxides and carbonyls, with only two halides), ωB97M-V is off by a mean of 0.20 eV (9.8%), which passes the limit of 12% that was set beforehand, as do its trends."], "members": [{"member": "RhF", "note": "The methods disagree on the spin of RhF⁻: the doublet is lower in ωB97M-V, by up to 0.05 eV. The relaxed RhF⁻ is taken as the quartet in every method. In r²SCAN-D4, RhF slid away from the electronic state that it started in. Its own record has more doubts.", "ωB97M-V": 1.08, "PBE0-D3(BJ)": 1.28, "r²SCAN-D4": 1.43, "B2GP-PLYP-D3(BJ)": 1.27, "CCSD(T)": 1.35}, {"member": "RhF2", "ωB97M-V": 2.51, "PBE0-D3(BJ)": 2.42, "r²SCAN-D4": 2.56, "B2GP-PLYP-D3(BJ)": 2.64, "CCSD(T)": 2.66}, {"member": "RhF3", "note": "The methods disagree on the spin of RhF3⁻: the quartet is lower in B2GP-PLYP-D3(BJ), by up to 0.04 eV. The relaxed RhF3⁻ is taken as the doublet in every method.", "ωB97M-V": 3.72, "PBE0-D3(BJ)": 3.38, "r²SCAN-D4": 3.14, "B2GP-PLYP-D3(BJ)": 3.53, "CCSD(T)": 3.59}, {"member": "RhF4", "ωB97M-V": 5.12, "PBE0-D3(BJ)": 4.77, "r²SCAN-D4": 4.37, "B2GP-PLYP-D3(BJ)": 4.85, "CCSD(T)": 5.01}, {"member": "RhF5", "ωB97M-V": 6.04, "PBE0-D3(BJ)": 5.63, "r²SCAN-D4": 5.16, "B2GP-PLYP-D3(BJ)": 5.71, "CCSD(T)": 5.9}, {"member": "RhF6", "note": "ωB97M-V lies 0.47 eV outside the other functionals' range for this value, so the main value is unsure. In smaller compounds of transition metals where it did so, CCSD(T) usually lay towards the others.", "ωB97M-V": 6.87, "PBE0-D3(BJ)": 6.4, "r²SCAN-D4": 5.77, "B2GP-PLYP-D3(BJ)": 6.26}], "agreement": {"margin": 0.05, "all methods": {"on_each_member's_sign": {"agree": 6, "disagree": 0}, "on_each_pair's_order": {"agree": 15, "disagree": 0}}, "PBE0-D3(BJ) against ωB97M-V": {"on_each_member's_sign": {"agree": 6, "disagree": 0}, "on_each_pair's_order": {"agree": 15, "disagree": 0}, "mean_difference": -0.243, "mean_absolute_difference_as_percent_of_the_mean_size": 7.3, "mean_absolute_difference_in_changes_between_members_as_percent_of_their_mean_size": 10.6}, "r²SCAN-D4 against ωB97M-V": {"on_each_member's_sign": {"agree": 6, "disagree": 0}, "on_each_pair's_order": {"agree": 15, "disagree": 0}, "mean_difference": -0.485, "mean_absolute_difference_as_percent_of_the_mean_size": 14.6, "mean_absolute_difference_in_changes_between_members_as_percent_of_their_mean_size": 24.9}, "B2GP-PLYP-D3(BJ) against ωB97M-V": {"on_each_member's_sign": {"agree": 6, "disagree": 0}, "on_each_pair's_order": {"agree": 15, "disagree": 0}, "mean_difference": -0.18, "mean_absolute_difference_as_percent_of_the_mean_size": 6.8, "mean_absolute_difference_in_changes_between_members_as_percent_of_their_mean_size": 13.3}, "CCSD(T) against ωB97M-V": {"on_each_member's_sign": {"agree": 5, "disagree": 0}, "on_each_pair's_order": {"agree": 10, "disagree": 0}, "mean_difference": 0.008, "mean_absolute_difference_as_percent_of_the_mean_size": 4.3, "mean_absolute_difference_in_changes_between_members_as_percent_of_their_mean_size": 8.8}}}, {"quantity": "the peak of the total cross section for ionisation by electrons, in Å²", "methods_and_checks": ["The binary-encounter-Bethe (BEB) model, on PySCF's Hartree–Fock orbitals with its threshold moved to DFT's ionisation energy, or on G₀W₀'s levels from ωB97X-D3(BJ). Both have core potentials beyond Ne. On 1 measured peak cross section of a transition metal's compound, BEB on Hartree–Fock's levels is off by 0.30 Å² (2.0%), but that is too few to judge."], "members": [{"member": "RhF", "note": "In r²SCAN-D4, RhF slid away from the electronic state that it started in.", "BEB on Hartree–Fock's levels": 7.03, "BEB on G₀W₀'s levels": 8.26}, {"member": "RhF2", "BEB on Hartree–Fock's levels": 6.24, "BEB on G₀W₀'s levels": 7.81}, {"member": "RhF3", "BEB on Hartree–Fock's levels": 6.72, "BEB on G₀W₀'s levels": 8.65}, {"member": "RhF4", "BEB on Hartree–Fock's levels": 7.16, "BEB on G₀W₀'s levels": 9.35}, {"member": "RhF5", "BEB on Hartree–Fock's levels": 8.04, "BEB on G₀W₀'s levels": 10.5}, {"member": "RhF6", "BEB on Hartree–Fock's levels": 9.18, "BEB on G₀W₀'s levels": 11.6}], "agreement": {"BEB on G₀W₀'s levels against BEB on Hartree–Fock's levels": {"on_each_member's_sign": {"agree": 6, "disagree": 0}, "on_each_pair's_order": {"agree": 14, "disagree": 1}, "mean_difference": 1.97, "mean_absolute_difference_as_percent_of_the_mean_size": 26.6, "mean_absolute_difference_in_changes_between_members_as_percent_of_their_mean_size": 47.7}}}, {"quantity": "the mean static electronic polarisability, in Å³", "methods_and_checks": ["ωB97M-V without its VV10 term, in PySCF, with all electrons in x2c-TZVPPall and diffuse functions. The polarisability is the electronic part alone, from the dipole in small static fields. The check that follows covers only the members that are marked as within it. On 16 measured polarisabilities (of hydrides, halides, three metallocenes and OsO4), ωB97M-V is off by a mean of 0.31 Å³ (3.6%), which passes the limit of 6% that was set beforehand, as do its trends."], "members": [{"member": "RhF", "note": "In r²SCAN-D4, RhF slid away from the electronic state that it started in.", "ωB97M-V": 4.32}, {"member": "RhF2", "ωB97M-V": 4.5}, {"member": "RhF3", "ωB97M-V": 5.33}, {"member": "RhF4", "ωB97M-V": 6.5}, {"member": "RhF5", "ωB97M-V": 7.38}, {"member": "RhF6", "ωB97M-V": 8.68}]}]}